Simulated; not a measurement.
{"title": "V dissolved in W₂C", "series": ["Guests in W₂C, between the sites", "Guests in W₂C, on the W site", "V in conducting carbides, between the sites", "V in conducting carbides, on a metal's site"], "method": "Plane-wave PAW DFT in our DFT code, in a neutral periodic cell of the ideal crystal, of fixed size, at 0 K, with no zero-point energy or spin–orbit coupling. The learned potential PET-OMat-S 1.0 proposed starting structures, and gives none of the values. r²SCAN relaxed them with quicker settings: a 2×2×2 k-mesh, a smearing of 0.2 eV, coarser grids, larger cores for a host's late metals, and plane waves that fade out around 390 eV. r²SCAN's energies are single points at those structures, on a 6×6×6 mesh (interpolated from a coarser one) with that cutoff at 390 eV and a search for lower electronic and magnetic states, and are extrapolated from a smearing of 0.1 eV to none. PBEsol, RPBE and optB86b-vdW gave single points on the coarse mesh, with spin only where r²SCAN has moments and with those structures stretched to each one's own lattice, and take r²SCAN's correction for the mesh.", "definitions": "A solution energy is that of putting one guest atom in the crystal, and is positive where that costs energy. The guest comes from body-centred cubic V. A removed host atom goes to a reservoir at either of two limits. Each is where the host meets that pure element (body-centred cubic W; diamond) or, if that comes first, where the other element's vacancies cost nothing. Each method has its own limits, which are named as in r²SCAN. These are outer bounds, which ignore antisites, the host's other compounds and any that the guest would form. A relaxation volume is by how much the defect would swell the crystal at a fixed shape (which the bulk modulus also assumes), from the cell's pressure. The strain energy is roughly what that swelling would take off the solution energy, and hasn't been taken off. A route's highest saddle includes the making of any vacancy, and so is its activation energy in equilibrium, along its easiest direction. Routes and sites that aren't listed aren't compared, and may be lower.", "known_errors": "These solution energies haven't been checked against measurements. Interstitials' barriers in compounds haven't been checked against measurements. In compounds, activation energies were on average 51% off the measured ones, and 9 of 10 were too high. That misses our mark for the values. In tests, a final mesh 1.6 times as dense moved 9 solution energies by 0.03 eV on average (0.9% of their size, and 0.06 eV at most). Cells of twice the size moved 15 solution energies by 0.05 eV on average (1.4% of their size, and 0.19 eV at most). VASP in our DFT code's place moved 9 solution energies by 0.01 eV on average (0.3% of their size, and 0.03 eV at most).", "host": {"name": "W₂C", "structure": "ε-Fe₂N type, a hexagonal metal with half its octahedral holes filled", "space_group": "P-31m (162)", "r²SCAN lattice constants, Å": [5.226, 5.226, 4.745], "r²SCAN bulk modulus, GPa": 352, "supercell": "108 sites, at least 11.48 Å from their images", "formation energy, eV per atom": {"r²SCAN": -0.03, "PBEsol": -0.08, "RPBE": -0.05, "optB86b-vdW": -0.07}, "r²SCAN mean Bader charges, e": {"W": 0.89, "C": -1.78}, "r²SCAN chemical potentials, in eV from the pure elements'": {"W-rich": {"W": 0.0, "C": -0.08}, "C-rich": {"W": -0.04, "C": 0.0}}}, "sites": {"on the W site": {"solution energy, eV": {"against pure W": {"r²SCAN": -1.17, "PBEsol": -1.0, "RPBE": -1.03, "optB86b-vdW": -1.02}, "W-rich": {"r²SCAN": -1.17, "PBEsol": -1.02, "RPBE": -1.06, "optB86b-vdW": -1.04}, "C-rich": {"r²SCAN": -1.21, "PBEsol": -1.12, "RPBE": -1.11, "optB86b-vdW": -1.12}}, "agreement": "r²SCAN, PBEsol, RPBE and optB86b-vdW put its value against pure W from -1.17 to -1.00 eV, a spread of 15% of r²SCAN's value.", "in r²SCAN": {"guest's nearest atoms' distances, Å": {"C": [2.05, 2.05, 2.06]}, "guest's Bader charge, e": 1.22, "guest's Bader volume, Å³": 9.5, "guest's moment, μB": 0.0, "relaxation volume, Å³": -2.3, "those distances in the perfect crystal, Å": {"C": [2.1, 2.12, 2.12]}, "guest's distance from the site, Å": 0.03, "largest move of a host atom, Å": 0.07, "strain energy of the fixed cell, eV": 0.0, "atoms around the guest (x y z from it, Å)": "C 1.69 -0.03 -1.16; C -0.87 1.45 -1.16; C -0.86 -1.49 1.12; W -1.74 -0.03 2.32; W 0.84 -1.53 2.32; W 0.86 1.49 2.34; W 0.85 1.47 -2.38; W 0.87 -1.52 -2.40; W -1.75 -0.01 -2.40; W 2.60 1.48 0.00; W -0.02 2.99 0.00; W -2.62 1.48 0.00; W 2.59 -1.53 0.00; W -0.02 -3.04 0.00; W -2.63 -1.54 0.00"}}, "added, as an interstitial": {"solution energy, eV": {"r²SCAN": 3.85, "PBEsol": 3.9, "RPBE": 3.97, "optB86b-vdW": 3.73}, "agreement": "r²SCAN, PBEsol, RPBE and optB86b-vdW put it from 3.73 to 3.97 eV, a spread of 6% of r²SCAN's value.", "in r²SCAN": {"form": "The guest lies off the sites, 1.58 Å from the nearest. Empty or shared site: W (1.6 Å from the guest). An atom of W (2.3 Å from the guest) lies off the sites, 2.21 Å from an atom of C.", "guest's nearest atoms' distances, Å": {"C": [2.17, 2.27, 2.28, 2.28], "W": [2.3, 2.39, 2.39, 2.65, 2.65, 2.73]}, "guest's Bader charge, e": 0.91, "guest's Bader volume, Å³": 8.6, "guest's moment, μB": 0.0, "relaxation volume, Å³": 12.2, "atoms around the guest (x y z from it, Å)": "C 0.28 0.49 -2.09; C 0.30 0.52 2.19; C 0.36 -2.25 0.01; C -2.13 -0.81 0.01; W -0.80 -1.39 -1.65; W 1.58 -1.07 1.43; W -1.72 0.83 1.43; W -0.59 2.26 -1.25; W 2.25 0.62 -1.25; W 1.23 2.12 1.21; W -1.38 -2.39 1.15; C 3.06 -0.91 -0.02; C -2.32 2.19 -0.02; W 2.09 -2.38 -1.17; W -3.11 0.62 -1.17", "strain energy of the fixed cell, eV": 0.12}}}, "compared": {"W-rich": {"lowest of these sites": {"r²SCAN": "W site", "PBEsol": "W site", "RPBE": "W site", "optB86b-vdW": "W site"}, "each route's highest saddle over the guest on its lowest site, eV": {"as an interstitial": {"r²SCAN": 6.21, "PBEsol": 6.18, "RPBE": 6.15, "optB86b-vdW": 5.96}, "by W vacancies": {"r²SCAN": 4.0, "PBEsol": 4.5, "RPBE": 3.94, "optB86b-vdW": 4.24}}, "lowest of these routes": {"r²SCAN": "by W vacancies", "PBEsol": "by W vacancies", "RPBE": "by W vacancies", "optB86b-vdW": "by W vacancies"}}, "C-rich": {"lowest of these sites": {"r²SCAN": "W site", "PBEsol": "W site", "RPBE": "W site", "optB86b-vdW": "W site"}, "each route's highest saddle over the guest on its lowest site, eV": {"as an interstitial": {"r²SCAN": 6.25, "PBEsol": 6.29, "RPBE": 6.2, "optB86b-vdW": 6.04}, "by W vacancies": {"r²SCAN": 3.96, "PBEsol": 4.39, "RPBE": 3.89, "optB86b-vdW": 4.16}}, "lowest of these routes": {"r²SCAN": "by W vacancies", "PBEsol": "by W vacancies", "RPBE": "by W vacancies", "optB86b-vdW": "by W vacancies"}}}, "run_times": ["r²SCAN relaxation of the perfect supercell, in our DFT code (108 atoms): 67 s on 16 vCPUs (AMD EPYC).", "r²SCAN single points at the full cutoff, on the fine mesh with a search for lower electronic states, and on the coarse mesh, in our DFT code (108 atoms): 390 s on 32 vCPUs (AMD EPYC).", "single points in PBEsol, RPBE, optB86b-vdW, in our DFT code (108 atoms): 149 s on 8 vCPUs (AMD EPYC).", "relaxations of a reference crystal or molecule in each functional, in our DFT code, 8 runs (1 to 9 atoms): 4 to 70 s each on 8 vCPUs (AMD EPYC).", "a search for single sites' forms with the learned potential PET-OMat-S 1.0, which only proposes structures (108 atoms): 61 s on 4 vCPUs (AMD EPYC).", "r²SCAN relaxations of one site, in our DFT code (108 atoms): 634 s on 8 vCPUs (Intel Xeon 6975P-C).", "r²SCAN single points at the full cutoff, on the fine mesh with a search for lower electronic states, and on the coarse mesh, in our DFT code, 4 runs (108 to 109 atoms): 29 to 34 s each on one H100.", "single points in PBEsol, RPBE, optB86b-vdW, in our DFT code, 2 runs (108 to 109 atoms): 11 to 32 s each on one H100.", "a search for forms and paths with the learned potential PET-OMat-S 1.0, which only proposes structures (109 atoms): 1,427 s on 8 vCPUs (AMD EPYC).", "a stretch of the search for the lowest path, which is many r²SCAN relaxations and elastic bands, in our DFT code (109 atoms): 274 s on one H100."]}